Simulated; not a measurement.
{"formula": "K2SnF6·H2O", "space_group": "Fddd", "property": "band gap", "method": {"name": "HSE06, without phonons or spin–orbit coupling, but for the values that name the coupling", "program": "dft"}, "notes": ["The change that spin–orbit coupling makes to the gap is from HSE06 made self-consistent with it.", "The remaining notes are on the crystal's structure and ground state.", "A real form can lie above another if it is made at high pressure or temperature. DFT can also misrank two forms, as r²SCAN puts rutile above anatase, and hcp Co above bcc."], "structure": {"origin_choice": 2, "cell": {"a": 12.348, "b": 13.267, "c": 17.606}, "sites": [["K", "16e", 0.3425, 0.125, 0.125], ["K", "16g", 0.125, 0.125, 0.4989], ["Sn", "16f", 0.125, 0.4053, 0.125], ["O", "16g", 0.125, 0.125, 0.0273], ["H", "32h", 0.12, 0.0668, 0.0599], ["F", "32h", 0.0166, 0.296, 0.1267], ["F", "32h", 0.0158, 0.0125, 0.6368], ["F", "32h", 0.0983, 0.3358, 0.7357]], "relaxed_in": "r²SCAN", "starting_structure": "a calculated one from the Materials Project"}, "values": {"band_gap_eV": 6.47, "gap_type": "direct", "valence_top_at": "Γ", "conduction_bottom_at": "Γ", "least_direct_gap_eV": 6.47, "band_gap_with_spin_orbit_eV": 6.48, "least_direct_gap_with_spin_orbit_eV": 6.48}, "ground_state": {"method": "r²SCAN", "program": "dft", "energy_above_hull_meV_per_atom": 42, "band_gap_eV": 5.18, "band_gap_with_spin_orbit_eV": 5.19, "magnetic_order": "none"}, "notes_on_the_results": {"notes": ["The remaining notes are on the crystal's structure and ground state.", "Another structure of this formula, one from the Materials Project in space group C2/c, lies 34 meV per atom below the crystal."], "on_the_method": {"known_error": "In our tests on 19 crystals other than halides to which it gave over 6 eV, HSE06 missed the measured gap, mostly an edge of absorption, by 0.65 eV on average, and was usually too narrow."}}, "run_times": {"this_property": ["HSE06 single point (48 atoms, 2×2×2 k-mesh): 19 s on 32 vCPUs (AMD EPYC).", "HSE06 single point with band energies (48 atoms, 9 k-points, bands at 1 k-point): 25 s on 16 vCPUs (AMD EPYC).", "HSE06+SOC single point with band energies (48 atoms, 9 k-points, bands at 1 k-point): 2.3 min on 32 vCPUs (AMD EPYC).", "Together these used 91 vCPU-minutes."]}}